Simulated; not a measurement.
{"reaction": "[Pb(SO₄)(H₂O)₃] + SO₄²⁻ + H₂O ⇌ [Pb(SO₄)₂(H₂O)₄]²⁻", "what": "Binding of SO₄²⁻, to give Pb(II) with 2 × sulfate, at a net charge of −2", "ligand": {"name": "sulfate", "as_a_neutral_molecule": "H₂SO₄", "SMILES_without_its_movable_protons,_and_with_its_donors_numbered": "[O-:1]S([O-:2])(=[O:3])=[O:4]"}, "about": "An equilibrium in water at 25 °C and infinite dilution, of the sort that decides what wet etches, cleans and polishes dissolve and keep in solution. A complex here has one central atom, and is given in its lowest form found, with whatever number of bound waters that has. Ions and ligands are crossed to fill series, so many of these species would really precipitate, polymerise or react further, or form too slowly to be seen, and none of that is considered.", "series": ["Binding of SO₄²⁻, to give M(II) with 2 × sulfate, at a net charge of −2", "Binding of L, with a charge of −2, to give Pb(II) with 2 × L, at a net charge of −2", "Binding of SO₄²⁻, to give Pb(II) with n × sulfate, at a net charge of +2 − 2n"], "method": {"solvent": "There are two models of the water, both inside a continuum. The fuller one gives each solute 12 explicit outer waters, beyond any that are bound to its centre. The other has no outer waters. The continuum has no hydrogen bonds, and hydrates small or highly charged ions too weakly, so without outer waters a reaction that neutralises charge is often too favourable by many powers of ten.", "structures": "The learned potential OrbMol-v2, with a cheap continuum and corrections from DFT, searched the number of bound waters, the donors, the protons' places, the shape and the conformation. The lowest forms were then relaxed in B3LYP-D4 by PySCF, in C-PCM water with SMD's radii, with def2-SVP on H to F, def2-TZVP on heavier atoms (less the main groups' f functions), and diffuse functions on N, chalcogens and halogens. They were ranked by their free energy in ωB97M-V, the main method, less 8 kJ/mol for each bound water, which is our estimate of its gain from outer waters. The lowest was given outer waters, as were any close second and any likely form with one or two more bound waters, which may last only among outer ones. The lowest of those was then taken, by that method and the potential's vibrations, or by DFT's own where those were in doubt. It's used in every method. The model with no outer waters uses the form from which that cluster was begun, which needn't be its own lowest. Except under its clusters, a species is described below as it is with no outer waters.", "outer_waters": "The learned potential searched about 250 arrangements of the outer waters on that form, and B3LYP-D4 relaxed the whole of the likeliest cluster in which the solute keeps its protons and ligands. Its vibrations are from one-sided differences of DFT's forces, less the potential's estimate of their anharmonic error. A solute X has the chemical potential of X(H₂O)₁₂, less that of (H₂O)₁₂ at a twelfth of the liquid's concentration. One minimum so stands for the liquid's many arrangements. Bound waters may come off as it relaxes, which leaves more than 12 outer ones, and those further ones are subtracted at water's own chemical potential. The solute's conformation isn't searched again among the waters, so it may keep an inner hydrogen bond that they would really open. A free ligand, or an ion with only water's ligands, usually has the mean of two or three independent searches. Any CCSD(T) value with outer waters is ωB97M-V's, plus what CCSD(T) changes in the reaction without them, in which each proton is for this counted as H₃O⁺ less H₂O. There is none if a species has another form among the waters.", "free_energies": "All methods share the terms for nuclear motion: a rigid rotor with B3LYP-D4's unscaled harmonic vibrations, from differences of its forces, with Grimme's free-rotor entropy for modes under about 100 cm⁻¹. Small imaginary wavenumbers, which waters' nearly free turns often give, count as real. The terms include the spin's multiplicity and the symmetry number, which for a complex and its clusters is that of its donors on the nearest ideal polyhedron, halved if it's chiral and its ligand isn't. A linear complex has the whole molecule's, if that is larger. Other forms, conformers and orbital degeneracy aren't counted. Solutes are at 1 mol/L, and water is the pure liquid.", "energies": "Final energies are single points by PySCF, in the def2-TZVPD basis with density fitting, in SMD's continuum of water at 25 °C, with SMD18's radii for Br and I and at least 2 Å for each metal. Elements past Kr have def2's scalar-relativistic core potentials, and there is no other relativity, no spin–orbit coupling and no counterpoise correction. The second continuum is C-PCM, with 1.2 times the van der Waals radii (1.32 Å for H, and at least 2.4 Å for metals) and no surface tensions. The values in a vacuum are on the same structures. There most ions with two or more negative charges don't bind their last electrons, which only the basis holds in. CCSD(T) is a composite estimate of its basis limit in a vacuum, with ωB97M-V's solvation energy added: Hartree–Fock in quadruple zeta, MP2's correlation extrapolated from triple and quadruple zeta (both by PySCF), and Psi4's DLPNO-CCSD(T) less its local MP2 in triple zeta, with its normal cut-offs, but for a tight one on pairs and looser ones on triples. The bases are jun-cc-pV(n+d)Z for H, B to F and Al to Cl, cc-pwCVnZ for the d block, and aug-cc-pwCVnZ less its highest diffuse shell for the heavier p block, with core potentials from Cu on. The d block's outer cores and the heavier p block's d shells are correlated, and other cores are frozen. On 14 small reactions of ours, the local approximation was 0.014 eV (0.6% of their mean size) from canonical CCSD(T) on average, and at most 0.04 eV (3%), and bound every complex a little too weakly.", "water": "With outer waters, a water molecule's chemical potential is the step from (H₂O)₁₂ to (H₂O)₁₃, by the means of about 16 searches of each. Without them, it's that of one molecule in the continuum, at 55.34 mol/L.", "properties": "Charges, spins and Wiberg's bond orders are of ωB97M-V's orbitals in SMD, in intrinsic atomic orbitals that are built on the free atoms' Hartree–Fock orbitals. The frontier levels are that calculation's too, where the lowest empty one is often a diffuse state, and the dipole is about the centre of mass.", "tests": "Of 464 species that were searched again with twice the starts, 13 came out over 14 kJ/mol lower with outer waters, which is 2.5 powers of ten in a constant, and 13 as much higher. The largest fall was 25 kJ/mol. Of 925 searches of outer waters on ions that had several, 1 ended over 25 kJ/mol above their middle one, or the lower of two. Such a stray is left out, but wouldn't be noticed in a complex with a ligand, which nearly always has only one. In 189 reactions with no outer waters, ωB97M-V/def2-QZVPPD was 2.9 kJ/mol from the main method on average (4.2% of their free energies' mean size). In 189 reactions with no outer waters, ωB97M-V by Psi4 was 0.9 kJ/mol from the main method on average (1.3% of their free energies' mean size).", "runs": "The runs below include those on rival forms, whose warnings needn't apply to the forms that are used."}, "results": [{"model": "with 12 outer waters", "equation": "[Pb(SO₄)(H₂O)₃] + SO₄²⁻ + H₂O ⇌ [Pb(SO₄)₂(H₂O)₄]²⁻", "known_error": "Against 553 binding constants that were measured, or follow from measured constants, ωB97M-V's values with 12 outer waters were 2.5 powers of ten off on average (50% of their mean size), with a mean error of +1.8. The other methods' average misses were: PBE0-D3(BJ) 3.3, r²SCAN-D4 2.9, CCSD(T) 2.5 (on 131). Between like-charged cases that differ only in the ion or the ligand, the 2741 changes were off by 67% of their measured mean size, and 92% of the 1754 of a power of ten or more had the right sign. Within one oxidation state, the 2708 changes were off by 67% of their measured mean size, and 92% of the 1736 of a power of ten or more had the right sign. The check of ωB97M-V, whose marks were 2 powers of ten, 50% and 85%, was missed. For the 270 with a ligand that we class, like this one, as binding by one donor, the mean error was +0.3, with a standard deviation of 1.9. For the 9 with this case's charges, the mean error was +1.2, with a standard deviation of 2.5. For the 24 with this ion, the mean error was +0.6, with a standard deviation of 2.6. For the 24 with this ligand, the mean error was +0.9, with a standard deviation of 1.7.", "scatter": "Independent searches of one solute's outer waters scatter by about 6 kJ/mol, which here is a standard deviation of about 1.5 in the value.", "log₁₀ K of binding": {"ωB97M-V": 2.8, "PBE0-D3(BJ)": 2.7, "r²SCAN-D4": 2.5}, "agreement": "The 3 methods agree in sign, and span 0.3, or 11% of ωB97M-V's value. They share the structures and the model of the water, whose errors aren't in that spread."}, {"model": "with no outer waters", "equation": "[Pb(SO₄)(H₂O)₃] + SO₄²⁻ ⇌ [Pb(SO₄)₂(H₂O)₃]²⁻", "known_error": "Against 553 binding constants that were measured, or follow from measured constants, ωB97M-V's values with no outer waters were 9.3 powers of ten off on average (185% of their mean size), with a mean error of +9.3. The other methods' average misses were: PBE0-D3(BJ) 10.0, r²SCAN-D4 10.1, LC-ωPBE-D3(BJ) 10.4, CCSD(T) 9.1 (on 188). Between like-charged cases that differ only in the ion or the ligand, the 2741 changes were off by 121% of their measured mean size, and 93% of the 1754 of a power of ten or more had the right sign. Within one oxidation state, the 2708 changes were off by 120% of their measured mean size, and 93% of the 1736 of a power of ten or more had the right sign. The check of ωB97M-V, whose marks were 2 powers of ten, 50% and 85%, was missed. For the 270 with a ligand that we class, like this one, as binding by one donor, the mean error was +6.9, with a standard deviation of 5.1. For the 9 with this case's charges, the mean error was +9.2, with a standard deviation of 4.6. For the 24 with this ion, the mean error was +7.2, with a standard deviation of 5.2. For the 24 with this ligand, the mean error was +8.6, with a standard deviation of 3.5.", "log₁₀ K of binding": {"ωB97M-V": 4.3, "PBE0-D3(BJ)": 5.7, "r²SCAN-D4": 6.1, "LC-ωPBE-D3(BJ)": 4.3, "CCSD(T)": 5.0}, "agreement": "The 5 methods agree in sign, and span 1.8, or 42% of ωB97M-V's value. They share the structures and the model of the water, whose errors aren't in that spread.", "in_another_continuum": {"ωB97M-V in C-PCM": 12.1}}], "free_energy's_parts_kJ_per_mol": {"ωB97M-V energy in a vacuum": -479.2, "ωB97M-V SMD solvation": 410.8, "B3LYP-D4 nuclear motion, with spin and symmetry": 43.7, "total with no outer waters": -24.8, "ωB97M-V change to the model with outer waters": 8.7, "total with 12 outer waters": -16.1}, "species": [{"species": "[Pb(SO₄)(H₂O)₃]", "spin": "singlet", "coordination_number": 4, "shape": "distorted seesaw", "bonds_to_the_centre": [{"donor": "sulfuryl O of SO₄", "B3LYP-D4_lengths_Å": [2.384], "ωB97M-V_bond_orders": [0.36]}, {"donor": "H₂O", "B3LYP-D4_lengths_Å": [2.499, 2.581, 2.61], "ωB97M-V_bond_orders": [0.28, 0.23, 0.21]}], "ωB97M-V_charges_e": {"Pb": 1.38, "SO₄": -1.58, "H₂O, on average": 0.07}, "most_positive_proton": {"on": "O", "ωB97M-V_charge_e": 0.422, "B3LYP-D4_bond_length_Å": 0.971}, "ωB97M-V_levels_eV": {"highest filled": -10.039, "lowest empty": 0.579}, "ωB97M-V_dipole_D": 21.54, "ωB97M-V_SMD_solvation_energy_kJ_per_mol": -275.8, "CCSD_T1_diagnostic": 0.0154, "B3LYP-D4_zero_point_energy_kJ_per_mol": 239.0, "symmetry_number": 1, "searched": {"relaxations by the learned potential": 660, "constitutions ranked by DFT": 69, "forms that DFT began to relax": 12}, "other_forms": [{"form": "[Pb(SO₄)(H₂O)₄]", "spin": "singlet", "shape": "square pyramidal", "donors": {"sulfuryl O of SO₄": 1, "H₂O": 4}, "free_energy_above_it_with_no_outer_waters_kJ_per_mol": {"ωB97M-V": 9.8, "PBE0-D3(BJ)": 9.9, "r²SCAN-D4": 7.2, "LC-ωPBE-D3(BJ)": 12.7}}, {"form": "[Pb(SO₄)(H₂O)₂]", "spin": "singlet", "shape": "trigonal pyramidal", "donors": {"sulfuryl O of SO₄": 1, "H₂O": 2}, "free_energy_above_it_with_no_outer_waters_kJ_per_mol": {"ωB97M-V": -2.3, "PBE0-D3(BJ)": -5.8, "r²SCAN-D4": 0.4, "LC-ωPBE-D3(BJ)": -7.1}}], "forms_compared_with_outer_waters": {"about": "Each is from its own search, and as DFT left it. Their free energies are by ωB97M-V and the learned potential's vibrations, and are unsure by about 10 kJ/mol. ", "forms": [{"form": "[Pb(SO₄)(H₂O)₃]", "spin": "singlet", "shape": "pyramidal, with the ion at the apex", "donors": {"sulfuryl O of SO₄": 1, "H₂O": 3}, "free_energy_kJ_per_mol": 0}, {"form": "[Pb(SO₄)(H₂O)₄]", "spin": "singlet", "shape": "square pyramidal", "donors": {"sulfuryl O of SO₄": 1, "H₂O": 4}, "free_energy_kJ_per_mol": 0}, {"form": "[Pb(SO₄)(H₂O)₅]", "spin": "singlet", "shape": "pentagonal pyramidal", "donors": {"sulfuryl O of SO₄": 1, "H₂O": 5}, "free_energy_kJ_per_mol": 3}]}, "its_clusters_with_outer_waters": [{"hydrogen_bonds_given_to_the_outer_waters": 4, "hydrogen_bonds_taken_from_them": 6, "ωB97M-V_charge_on_them_e": -0.05, "B3LYP-D4_bonds_to_the_centre_Å": {"sulfuryl O of SO₄": [2.443], "H₂O": [2.449, 2.527, 2.604]}, "ωB97M-V_chemical_potential_less_that_with_no_outer_waters_kJ_per_mol": -3.8}]}, {"species": "SO₄²⁻", "spin": "singlet", "ωB97M-V_most_negative_donor's_charge_e": -1.14, "ωB97M-V_levels_eV": {"highest filled": -9.054, "lowest empty": 1.174}, "ωB97M-V_dipole_D": 0.01, "ωB97M-V_SMD_solvation_energy_kJ_per_mol": -984.4, "CCSD_T1_diagnostic": 0.0166, "B3LYP-D4_zero_point_energy_kJ_per_mol": 39.5, "symmetry_number": 12, "searched": {"relaxations by the learned potential": 176, "constitutions ranked by DFT": 1, "forms that DFT began to relax": 1}, "its_clusters_with_outer_waters": [{"hydrogen_bonds_given_to_the_outer_waters": 0, "hydrogen_bonds_taken_from_them": 10, "ωB97M-V_charge_on_them_e": -0.57, "ωB97M-V_chemical_potential_less_that_with_no_outer_waters_kJ_per_mol": -30.4}, {"hydrogen_bonds_given_to_the_outer_waters": 0, "hydrogen_bonds_taken_from_them": 9, "ωB97M-V_charge_on_them_e": -0.55, "ωB97M-V_chemical_potential_less_that_with_no_outer_waters_kJ_per_mol": -24.2}, {"hydrogen_bonds_given_to_the_outer_waters": 0, "hydrogen_bonds_taken_from_them": 10, "ωB97M-V_charge_on_them_e": -0.57, "ωB97M-V_chemical_potential_less_that_with_no_outer_waters_kJ_per_mol": -30.1}]}, {"species": "[Pb(SO₄)₂(H₂O)₃]²⁻", "spin": "singlet", "coordination_number": 5, "shape": "irregular, and nearest to square pyramidal", "opposite_each_other": ["H₂O and sulfuryl O of SO₄", "H₂O and sulfuryl O of SO₄"], "bonds_to_the_centre": [{"donor": "sulfuryl O of SO₄", "B3LYP-D4_lengths_Å": [2.502, 2.514], "ωB97M-V_bond_orders": [0.29, 0.28]}, {"donor": "H₂O", "B3LYP-D4_lengths_Å": [2.462, 2.673, 2.681], "ωB97M-V_bond_orders": [0.3, 0.19, 0.19]}], "ωB97M-V_charges_e": {"Pb": 1.27, "SO₄, on average": -1.65, "H₂O, on average": 0.01}, "most_positive_proton": {"on": "O", "ωB97M-V_charge_e": 0.411, "B3LYP-D4_bond_length_Å": 0.97}, "ωB97M-V_levels_eV": {"highest filled": -9.612, "lowest empty": 0.754}, "ωB97M-V_dipole_D": 23.41, "ωB97M-V_SMD_solvation_energy_kJ_per_mol": -849.3, "CCSD_T1_diagnostic": 0.0155, "B3LYP-D4_zero_point_energy_kJ_per_mol": 281.6, "symmetry_number": 1, "searched": {"relaxations by the learned potential": 308, "constitutions ranked by DFT": 32, "forms that DFT began to relax": 9}, "other_forms": [{"form": "[Pb(SO₄)₂(H₂O)₂]²⁻", "spin": "singlet", "shape": "seesaw", "donors": {"sulfuryl O of SO₄": 2, "H₂O": 2}, "free_energy_above_it_with_no_outer_waters_kJ_per_mol": {"ωB97M-V": -14.9, "PBE0-D3(BJ)": -14.7, "r²SCAN-D4": -13.0, "LC-ωPBE-D3(BJ)": -17.6}}, {"form": "[Pb(SO₄)₂]²⁻", "spin": "singlet", "shape": "pyramidal, with the ion at the apex", "donors": {"sulfuryl O of SO₄": 4}, "free_energy_above_it_with_no_outer_waters_kJ_per_mol": {"ωB97M-V": -15.3, "PBE0-D3(BJ)": -5.3, "r²SCAN-D4": -1.5, "LC-ωPBE-D3(BJ)": -19.2}}], "B3LYP-D4_harmonic_wavenumbers_cm⁻¹": "20 42 53 58 72 87 88 106 107 134 140 157 183 206 210 220 251 278 342 355 422 428 439 443 464 486 576 577 584 590 595 599 646 838 869 908 934 939 967 986 990 1034 1036 1116 1117 1589 1601 1616 3224 3240 3250 3256 3806 3806", "B3LYP-D4_atoms_Å": "Pb 0.000 0.000 0.000; O 2.132 -0.358 -1.283; S 2.571 0.371 -2.528; O 1.563 0.119 -3.598; O 3.898 -0.109 -2.939; O 2.607 1.831 -2.222; O 0.051 1.950 3.408; S 1.418 1.751 2.845; O 1.406 0.494 2.010; O 1.753 2.897 1.950; O 2.410 1.616 3.920; O -1.700 1.500 1.416; O -0.862 0.472 -2.494; O 0.674 2.327 -0.440; H -1.108 1.406 -2.585; H -2.413 0.921 1.728; H 1.410 2.255 -1.109; H -0.016 0.374 -3.009; H 1.103 2.646 0.400; H -1.152 1.700 2.222", "forms_compared_with_outer_waters": {"about": "Each is from its own search, and as DFT left it. Their free energies are by ωB97M-V and the learned potential's vibrations, and are unsure by about 10 kJ/mol. ", "forms": [{"form": "[Pb(SO₄)₂(H₂O)₄]²⁻", "spin": "singlet", "shape": "octahedral", "donors": {"sulfuryl O of SO₄": 2, "H₂O": 4}, "free_energy_kJ_per_mol": 0}, {"form": "[Pb(SO₄)₂(H₂O)₂]²⁻", "spin": "singlet", "shape": "pyramidal, with the ion at the apex", "donors": {"sulfuryl O of SO₄": 2, "H₂O": 2}, "free_energy_kJ_per_mol": 12}]}, "its_clusters_with_outer_waters": [{"its_form_in_this_cluster": {"form": "[Pb(SO₄)₂(H₂O)₄]²⁻", "spin": "singlet", "shape": "octahedral", "donors": {"sulfuryl O of SO₄": 2, "H₂O": 4}}, "hydrogen_bonds_given_to_the_outer_waters": 4, "hydrogen_bonds_taken_from_them": 12, "ωB97M-V_charge_on_them_e": -0.38, "B3LYP-D4_bonds_to_the_centre_Å": {"sulfuryl O of SO₄": [2.479, 2.532], "H₂O": [2.571, 2.712, 2.761, 2.822]}, "ωB97M-V_chemical_potential_less_that_with_no_outer_waters_kJ_per_mol": -23.4}], "the_first_cluster's_B3LYP-D4_atoms_Å": "Pb 0.000 0.000 0.000; O 1.925 -1.110 -1.214; S 2.723 -0.699 -2.417; O 1.838 -0.757 -3.607; O 3.860 -1.635 -2.571; O 3.217 0.686 -2.208; O 1.339 0.588 3.689; S 2.388 0.185 2.703; O 1.731 -0.644 1.654; O 2.979 1.397 2.081; O 3.434 -0.623 3.366; O -0.579 1.743 2.061; O -0.800 -0.275 -2.692; O 1.640 1.953 -0.324; H -1.129 -1.186 -2.527; H -1.455 1.375 2.331; H 2.244 1.619 -1.028; H 0.076 -0.409 -3.114; H 2.166 1.913 0.506; H 0.047 1.446 2.760; O -0.465 -2.598 0.622; H -0.876 -2.838 -0.243; H 0.436 -3.003 0.586; O -0.301 4.358 1.272; H -0.426 3.434 1.595; H -0.758 4.909 1.924; O 4.940 0.973 0.076; H 4.384 0.947 -0.731; H 4.302 1.110 0.808; O -0.875 -1.517 3.255; H -0.118 -0.912 3.368; H -0.738 -1.934 2.379; O -2.831 0.336 2.751; H -3.286 0.571 3.574; H -2.213 -0.398 2.996; O -1.326 -2.959 -1.982; H -0.567 -3.242 -2.562; H -2.086 -3.488 -2.266; O 0.774 -3.433 -3.627; H 1.532 -3.887 -3.190; H 1.093 -2.511 -3.735; O 4.496 0.518 5.731; H 3.714 1.065 5.959; H 4.215 0.074 4.904; O 4.194 -2.901 1.864; H 4.711 -2.499 1.122; H 3.924 -2.135 2.415; O 3.084 -4.341 -2.318; H 2.773 -4.251 -1.389; H 3.477 -3.458 -2.490; O 5.515 -1.721 -0.254; H 5.412 -0.765 -0.032; H 4.968 -1.814 -1.063; O 2.059 1.961 5.966; H 1.492 1.636 6.682; H 1.747 1.486 5.160; O 2.107 -3.458 0.151; H 2.805 -3.331 0.841; H 2.122 -2.610 -0.353"}], "run_times": ["a search by a learned potential (OrbMol-v2, with a cheap continuum), with single points by B3LYP-D4 in C-PCM water in PySCF (18 atoms): 208 s on 16 vCPUs (AMD EPYC).", "relaxation of the likeliest forms by B3LYP-D4 in C-PCM water, in PySCF, 2 runs (18 to 24 atoms): 703 to 927 s each on 8 vCPUs (AMD EPYC, Intel Xeon).", "a search by a learned potential (OrbMol-v2, with a cheap continuum), with single points and forces by B3LYP-D4 in C-PCM water in PySCF, 3 runs (18 to 26 atoms): 206 to 838 s each on 16 vCPUs (AMD EPYC, Intel Xeon).", "a search by a learned potential (OrbMol-v2, with a cheap continuum), with single points by B3LYP-D4 in C-PCM water in PySCF, 2 runs (3 to 5 atoms): 18 to 42 s each on 8 vCPUs (AMD EPYC).", "relaxation of the likeliest forms by B3LYP-D4 in C-PCM water, in PySCF, 2 runs (3 to 5 atoms): 17 to 28 s each on 4 vCPUs (AMD EPYC).", "vibrations by B3LYP-D4 in C-PCM water, in PySCF, 2 runs (3 to 5 atoms): 5 to 33 s each on 4 vCPUs (AMD EPYC).", "def2-TZVPD single points in PySCF, in four functionals in SMD water, and in ωB97M-V also in C-PCM and a vacuum, 12 runs (3 to 21 atoms): 11 to 973 s each on 4 vCPUs (AMD EPYC).", "vibrations by B3LYP-D4 in C-PCM water, in PySCF, 6 runs (11 to 20 atoms): 114 to 694 s each on 16 vCPUs (AMD EPYC, Intel Xeon).", "a search for forms with more bound waters by a learned potential (OrbMol-v2, with a cheap continuum), with single points by B3LYP-D4 in C-PCM water in PySCF, 2 runs (24 to 26 atoms): 133 to 200 s each on 8 vCPUs (AMD EPYC, Intel Xeon).", "a search of outer waters by a learned potential (OrbMol-v2, with a cheap continuum), 9 runs (41 to 59 atoms): 592 to 1,108 s each on 32 vCPUs (AMD EPYC, Intel Xeon).", "relaxation with outer waters by B3LYP-D4 in C-PCM water, in PySCF, 6 runs (41 to 57 atoms): 546 to 993 s each on 16 vCPUs (AMD EPYC, Intel Xeon).", "def2-TZVPD single points in PySCF, in three functionals in SMD water, 4 runs (41 to 51 atoms): 486 to 1,250 s each on 16 vCPUs (AMD EPYC).", "def2-TZVPD single points in PySCF, in three functionals in SMD water, 5 runs (53 to 59 atoms): 667 to 1,379 s each on 32 vCPUs (AMD EPYC, Intel Xeon).", "vibrations with outer waters by B3LYP-D4 in C-PCM water, in PySCF, 9 runs (41 to 59 atoms): 1,433 to 3,668 s each on 32 vCPUs (AMD EPYC, Intel Xeon).", "relaxation of the likeliest forms by B3LYP-D4 in C-PCM water, in PySCF (26 atoms): 1,402 s on 16 vCPUs (Intel Xeon).", "def2-TZVPD single points in PySCF, in four functionals in SMD water, and in ωB97M-V also in C-PCM and a vacuum (20 atoms): 369 s on 8 vCPUs (AMD EPYC).", "relaxation with outer waters by B3LYP-D4 in C-PCM water, in PySCF, 3 runs (53 to 59 atoms): 998 to 1,390 s each on 32 vCPUs (AMD EPYC, Intel Xeon)."]}